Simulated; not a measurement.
{"material": "amorphous SiO₂/largely crystalline HfO₂ with an oxide layer of 50% Ge and 50% V, at 3.6×10¹⁴ cations/cm²", "family": "thinner and thicker dipole layers between amorphous silica and largely crystalline hafnia", "design": {"dopant": "V", "codopant": "Ge", "share": 50, "cations": 4}, "added_cations_1e14_per_cm2": {"Ge": 1.81, "V": 1.81}, "method": "Learned potentials made this structure. NEP89 quenched the two films, and PET-MAD relaxed them, and then, with every mass set to 25 u, melted the middle of the stack at 5000 K, held it at 3200 K for 4.5 ps, cooled it to 1400 K in 9 ps and then to 100 K, and relaxed it. r²SCAN at 500 eV (PAW, Γ point, dipole correction) then relaxed it for up to 12 steps, towards 0.12 eV/Å. Atoms tagged 0 stayed where the potentials put them, and those tagged 2 moved as one body. The undoped stacks' and crystalline oxides' values were calculated beforehand in the DFT code, with the same PAW files. A threshold shift is the vacuum step of a blank, which is the same stack with a layer of HfO₂, less this stack's. The blank's layer has as many cations as this one. What HSE06 adds to the blank is taken from a blank with eight. No cell was tested for whether bonds still join the silica to the hafnia.", "check_against_measurements": "At this dose the method failed its check. With La, Al and Y, mean shifts from the blank were 0.165 V off, where predicting no shift gives 0.166, though the three came out in the measured order. From the stack with no layer, which wasn't the check's zero, they were 0.05 V off. The measured values were interpolated or scaled from other doses, and the other elements and quantities are unchecked at this one. No measured shift was compared for Ge. No measured shift was compared for V.", "limits": "There is no silicon channel, gate metal or fixed charge, and the layer was put at the interface by hand. The potentials have no explicit long-range electrostatics. PET-MAD's energies favour large dipoles more than r²SCAN's do, so it probably exaggerates differences between layers. The slab's free faces can set its gap. The melt's height is fixed by an assumed volume for each oxide, which the added thickness mostly repeats.", "note": "This is one small glass. Its step scatters from glass to glass by 0.6 to 1.2 V, depending on the layer, so only the mean of many is a prediction. A state's shares are as the DFT code divides it among the atoms, and another division would give other shares.", "zero_of_the_shifts": "The blank only adds HfO₂ to HfO₂, which should shift nothing, yet its vacuum step lies 0.21 ± 0.05 V from that of the stack with no layer, for an unknown cause. So the zero of these shifts is unsure by about that much, and those from the blank were mostly more negative than the measured ones. This layer's mean shift is negative from the blank and positive from the stack with no layer, so the calculation doesn't show which way it moves a threshold.", "threshold_shift_of_all_cells_V": {"mean": -0.14, "standard_error": 0.072, "cells": 121, "mean_from_the_stack_with_no_layer": 0.063}, "left_out_of_the_mean_because": "the gap was under 0.2 eV", "r2SCAN": {"vacuum_step_hafnia_less_silica_eV": -0.477, "slab_gap_eV": 0.034, "highest_filled_state_shares": {"Si": 0.0, "O": 0.49, "Hf": 0.06, "Ge": 0.31, "V": 0.14}, "lowest_empty_state_shares": {"Si": 0.01, "O": 0.31, "Hf": 0.02, "Ge": 0.08, "V": 0.58}, "threshold_shift_V": -1.1, "largest_force_left_eV_per_angstrom": 0.111, "dopants": {"Ge": {"effective_coordination_number": 3.42, "oxygen_bond_angstrom": 1.831, "share_of_its_oxygens_on_Si": 0.29, "share_of_its_oxygens_on_Hf": 0.57}, "V": {"effective_coordination_number": 3.92, "oxygen_bond_angstrom": 1.729, "share_of_its_oxygens_on_Si": 0.62, "share_of_its_oxygens_on_Hf": 0.25}}, "Si_O_Si_bridges": 41, "oxygens_on_one_Si": 14, "O_O_bonds": 1}, "structure_from_the_learned_potentials": {"cell_angstrom": [10.5, 10.5, 28.0], "elements": "Si O O O O Si O Si O O O O O O O O Si O O O O Si Si O Si Si Si Si O O O O O O O O O Si O O O Si Si O O O Si O Si Si Si Si O O Si O O O O O O O Si Si O O Si Si O Si O O O O O O O Hf O O O O O O Hf Hf Hf Hf Hf Hf Hf O O Hf Hf Hf Hf Hf Hf Hf Hf Hf Hf O O O O O Hf O O O Hf O O Hf O O O O O O O O O O O O O Hf O O Hf O O O O O Hf O O O O O O O O O Ge V O O Ge O V O O", "tags": "0000011001100101111111111000100010000001101111100111010010010100111111102211121211121211122221211111122122122111212211122212221222112222111221121111111111111", "positions_angstrom": [[9.438, 1.567, 7.309], [3.667, 6.087, 7.468], [10.252, 8.343, 5.688], [7.912, 2.169, 7.462], [0.241, 3.894, 8.59], [10.27, 9.163, 11.677], [5.034, 0.24, 15.078], [0.986, 3.529, 7.216], [6.335, 0.138, 7.223], [7.427, 5.096, 10.652], [3.695, 10.188, 11.702], [3.45, 8.221, 8.991], [4.907, 9.695, 5.331], [0.729, 2.125, 10.877], [9.073, 8.654, 8.187], [3.271, 4.849, 11.782], [8.966, 3.523, 14.083], [5.007, 0.985, 9.889], [10.158, 4.57, 10.974], [2.953, 9.433, 14.196], [1.221, 9.368, 12.325], [6.546, 6.434, 10.517], [6.036, 10.354, 13.869], [9.216, 8.838, 12.812], [0.055, 5.204, 9.548], [6.342, 1.71, 7.578], [2.511, 9.424, 8.401], [1.383, 8.343, 5.892], [1.028, 6.249, 12.809], [2.467, 2.821, 7.339], [5.47, 8.047, 7.272], [5.261, 2.635, 6.762], [5.702, 3.527, 11.588], [9.355, 0.16, 6.528], [1.267, 4.969, 6.542], [10.402, 2.577, 6.453], [9.43, 6.233, 8.928], [3.481, 10.419, 5.743], [10.253, 1.352, 8.703], [1.751, 10.343, 9.532], [5.371, 6.432, 9.415], [2.72, 5.62, 6.222], [3.573, 10.151, 15.518], [8.422, 2.7, 11.067], [6.055, 1.854, 9.27], [5.786, 6.521, 11.991], [4.309, 3.701, 12.415], [7.583, 8.795, 5.943], [6.082, 9.27, 6.408], [4.632, 1.009, 11.523], [2.793, 9.187, 12.586], [9.032, 7.689, 9.46], [2.229, 6.995, 5.458], [9.898, 10.487, 10.859], [9.071, 9.065, 6.599], [2.196, 9.582, 5.173], [10.136, 3.023, 13.054], [1.453, 8.596, 7.498], [3.56, 4.339, 5.555], [7.561, 7.658, 10.175], [3.37, 10.364, 7.383], [10.174, 7.996, 10.571], [4.518, 7.212, 8.28], [3.714, 2.834, 6.242], [7.52, 10.115, 14.467], [7.664, 3.967, 13.182], [10.002, 3.031, 11.46], [7.305, 3.776, 11.61], [5.904, 0.793, 12.564], [0.491, 0.796, 9.975], [3.701, 2.222, 12.108], [3.457, 1.497, 5.312], [0.311, 9.811, 20.801], [3.815, 2.037, 21.009], [0.465, 8.715, 17.631], [5.505, 8.859, 13.378], [5.551, 3.914, 19.119], [7.314, 0.565, 22.389], [3.835, 9.024, 16.76], [7.309, 9.811, 20.802], [2.087, 3.243, 19.176], [7.087, 6.395, 17.531], [1.793, 4.463, 14.796], [5.561, 6.972, 22.82], [7.397, 4.724, 18.684], [3.813, 0.563, 22.388], [8.935, 2.419, 17.059], [7.038, 10.098, 18.688], [2.007, 7.307, 17.548], [2.062, 8.402, 21.285], [9.062, 3.155, 21.305], [9.06, 4.529, 22.774], [2.063, 1.715, 22.825], [9.044, 7.615, 17.538], [5.562, 8.402, 21.285], [1.79, 2.075, 17.507], [0.552, 5.94, 14.893], [3.527, 5.022, 15.469], [5.599, 7.574, 17.126], [3.695, 4.554, 18.723], [3.756, 9.962, 18.757], [7.311, 5.821, 22.4], [3.811, 5.822, 22.399], [5.42, 8.469, 18.983], [9.061, 6.971, 22.82], [5.56, 9.776, 22.752], [7.274, 8.82, 17.055], [2.06, 4.529, 22.774], [5.563, 3.154, 21.306], [5.064, 6.705, 15.08], [2.359, 6.8, 15.604], [2.005, 0.473, 18.889], [0.311, 5.821, 22.398], [3.319, 3.616, 16.941], [3.81, 4.562, 20.82], [0.313, 0.565, 22.388], [10.459, 0.988, 17.768], [7.865, 1.019, 17.823], [8.785, 2.297, 15.097], [0.311, 4.563, 20.818], [5.562, 4.53, 22.773], [7.312, 4.564, 20.819], [9.12, 6.093, 18.927], [0.312, 2.04, 21.009], [9.065, 9.774, 22.753], [2.061, 6.971, 22.818], [2.699, 0.794, 16.214], [3.812, 7.285, 21.003], [0.311, 7.285, 21.002], [9.062, 8.4, 21.285], [9.053, 9.069, 19.081], [9.071, 3.457, 19.145], [2.064, 3.154, 21.305], [9.063, 1.714, 22.827], [7.312, 7.284, 21.002], [7.314, 2.039, 21.01], [0.332, 3.438, 17.153], [0.219, 6.245, 17.009], [0.18, 4.797, 18.691], [5.565, 1.714, 22.827], [2.063, 9.776, 22.753], [1.967, 5.789, 18.85], [2.431, 8.417, 19.186], [3.807, 9.81, 20.8], [5.312, 0.607, 18.704], [4.493, 4.164, 13.941], [1.464, 6.007, 10.005], [7.452, 7.25, 14.088], [0.309, 10.074, 18.806], [5.845, 7.19, 13.597], [4.11, 6.17, 17.491], [9.419, 4.891, 14.809], [8.507, 8.678, 14.352], [7.539, 3.786, 17.034], [2.182, 6.193, 11.612], [9.566, 7.948, 15.488], [3.117, 7.649, 12.046]]}, "structure_after_r2SCAN": {"cell_angstrom": [10.5, 10.5, 28.0], "elements": "Si O O O O Si O Si O O O O O O O O Si O O O O Si Si O Si Si Si Si O O O O O O O O O Si O O O Si Si O O O Si O Si Si Si Si O O Si O O O O O O O Si Si O O Si Si O Si O O O O O O O Hf O O O O O O Hf Hf Hf Hf Hf Hf Hf O O Hf Hf Hf Hf Hf Hf Hf Hf Hf Hf O O O O O Hf O O O Hf O O Hf O O O O O O O O O O O O O Hf O O Hf O O O O O Hf O O O O O O O O O Ge V O O Ge O V O O", "tags": "0000011001100101111111111000100010000001101111100111010010010100111111102211121211121211122221211111122122122111212211122212221222112222111221121111111111111", "positions_angstrom": [[9.438, 1.567, 7.309], [3.667, 6.087, 7.468], [10.252, 8.343, 5.688], [7.912, 2.169, 7.462], [0.241, 3.894, 8.59], [10.424, 9.12, 11.652], [5.288, 0.126, 14.921], [0.986, 3.529, 7.216], [6.335, 0.138, 7.223], [7.436, 5.004, 10.477], [3.862, 10.075, 11.584], [3.45, 8.221, 8.991], [4.907, 9.695, 5.331], [0.789, 2.162, 10.824], [9.073, 8.654, 8.187], [3.297, 4.695, 11.659], [8.954, 3.459, 14.018], [5.047, 0.98, 9.828], [10.172, 4.584, 10.974], [3.193, 9.283, 14.072], [1.413, 9.305, 12.195], [6.59, 6.372, 10.464], [6.264, 10.228, 13.714], [9.479, 8.606, 12.798], [0.064, 5.21, 9.546], [6.342, 1.71, 7.578], [2.511, 9.424, 8.401], [1.383, 8.343, 5.892], [1.14, 6.175, 12.764], [2.467, 2.821, 7.339], [5.47, 8.047, 7.272], [5.261, 2.635, 6.762], [5.746, 3.439, 11.496], [9.355, 0.16, 6.528], [1.267, 4.969, 6.542], [10.402, 2.577, 6.453], [9.43, 6.233, 8.928], [3.481, 10.419, 5.743], [10.253, 1.352, 8.703], [1.768, 10.365, 9.502], [5.413, 6.431, 9.362], [2.72, 5.62, 6.222], [3.801, 10.101, 15.356], [8.484, 2.664, 10.967], [6.088, 1.847, 9.254], [5.838, 6.372, 11.918], [4.366, 3.619, 12.353], [7.583, 8.795, 5.943], [6.082, 9.27, 6.408], [4.758, 0.926, 11.487], [2.972, 9.072, 12.485], [9.064, 7.691, 9.463], [2.229, 6.995, 5.458], [9.99, 10.496, 10.937], [9.071, 9.065, 6.599], [2.196, 9.582, 5.173], [10.15, 2.965, 13.01], [1.453, 8.596, 7.498], [3.56, 4.339, 5.555], [7.611, 7.619, 10.202], [3.37, 10.364, 7.383], [10.277, 8.037, 10.465], [4.518, 7.212, 8.28], [3.714, 2.834, 6.242], [7.761, 9.997, 14.28], [7.71, 3.96, 13.056], [10.039, 3.027, 11.424], [7.343, 3.722, 11.497], [6.096, 0.703, 12.423], [0.516, 0.809, 9.98], [3.815, 2.096, 12.133], [3.457, 1.497, 5.312], [0.353, 9.616, 20.736], [3.858, 1.842, 20.944], [0.417, 8.541, 17.524], [5.732, 8.752, 13.192], [5.564, 3.739, 19.065], [7.356, 0.37, 22.325], [4.006, 9.048, 16.65], [7.352, 9.616, 20.738], [2.127, 3.12, 19.029], [7.083, 6.163, 17.471], [1.858, 4.386, 14.755], [5.604, 6.777, 22.756], [7.445, 4.463, 18.596], [3.856, 0.368, 22.324], [9.087, 2.208, 16.927], [7.213, 9.839, 18.61], [1.986, 7.216, 17.519], [2.104, 8.207, 21.221], [9.105, 2.96, 21.24], [9.103, 4.334, 22.71], [2.106, 1.52, 22.76], [9.042, 7.33, 17.492], [5.605, 8.207, 21.22], [1.969, 2.006, 17.121], [0.583, 5.846, 14.894], [3.591, 5.005, 15.398], [5.656, 7.433, 17.07], [3.719, 4.431, 18.654], [3.89, 9.867, 18.693], [7.354, 5.626, 22.335], [3.854, 5.627, 22.335], [5.508, 8.287, 18.917], [9.104, 6.776, 22.756], [5.603, 9.581, 22.688], [7.318, 8.63, 16.868], [2.102, 4.334, 22.709], [5.606, 2.959, 21.241], [5.123, 6.67, 15.012], [2.384, 6.746, 15.55], [2.265, 0.486, 18.443], [0.354, 5.626, 22.334], [3.45, 3.563, 16.811], [3.853, 4.367, 20.756], [0.356, 0.37, 22.324], [10.8, 0.84, 16.841], [8.381, 0.659, 17.906], [8.696, 2.208, 14.972], [0.354, 4.368, 20.754], [5.604, 4.335, 22.709], [7.355, 4.369, 20.754], [9.151, 5.766, 18.816], [0.355, 1.845, 20.945], [9.108, 9.579, 22.689], [2.103, 6.776, 22.754], [2.948, 0.866, 15.781], [3.855, 7.09, 20.939], [0.354, 7.09, 20.937], [9.105, 8.206, 21.221], [8.792, 8.456, 19.08], [9.156, 3.201, 19.064], [2.107, 2.959, 21.241], [9.106, 1.519, 22.762], [7.354, 7.09, 20.938], [7.357, 1.844, 20.946], [0.368, 3.346, 17.029], [0.287, 6.045, 16.968], [0.277, 4.567, 18.633], [5.608, 1.519, 22.763], [2.106, 9.582, 22.689], [2.013, 5.68, 18.82], [2.547, 8.325, 19.065], [3.85, 9.615, 20.736], [5.532, 0.421, 18.631], [4.566, 4.17, 13.84], [1.498, 5.971, 9.938], [7.566, 7.083, 13.971], [0.334, 10.217, 18.355], [5.934, 7.066, 13.523], [4.138, 6.049, 17.399], [9.438, 4.799, 14.762], [8.638, 8.489, 14.286], [7.546, 3.445, 17.004], [2.259, 6.094, 11.555], [9.671, 7.714, 15.405], [3.248, 7.525, 11.95]]}, "run_times": ["melt and quench of 2 cells with the learned potential PET-MAD, 64 runs (157 atoms): 1,964 to 4,456 s each on 4 vCPUs (AMD EPYC, Intel Xeon).", "r²SCAN relaxation, 128 runs (157 atoms): 90 to 927 s each on 16 vCPUs (AMD EPYC, Intel Xeon).", "HSE06 single point, 4 runs (157 atoms): 409 to 701 s each on 16 vCPUs (AMD EPYC)."]}